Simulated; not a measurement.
{"formula": "Y6RuO12", "space_group": "R-3", "property": "surface energy and work function", "of": {"face": "(2 1 -3 4)", "termination": "2 O, with Y2O at 0.14 Å beneath it as cut"}, "method": {"name": "r²SCAN on a slab", "program": "dft", "known_error": "In our r²SCAN tests on four faces of Fe and Ni, work functions were 0.25 to 1.0 eV too low, and Fe's mean surface energy matched measurement; other magnets' are untested."}, "notes": ["The slab was started in the crystal's magnetic order, and no other was tried at the face.", "The surface stress is rough: in our test on one face of a metal, it went from 0.8 to 1.9 N/m with the mesh and the thickness.", "The moments are sizes, for each element's outermost atoms, however deep those lie. Each is within a sphere whose radius is about 0.4 of its atom's shortest bond, so a change in that bond at the face changes the value by that alone.", "The cut breaks 16.3 Y–O (2.18 to 2.70 Å) and 1.5 Ru–O (1.98 Å) bonds per nm², for the two new faces together.", "The slab is bare and stoichiometric. A learned potential (PET-OMat) chose its cut and starting positions, from which r²SCAN relaxed it. A reconstruction may have been missed, and no other thickness was tried.", "The remaining notes are on the crystal's structure and ground state.", "r²SCAN can choose the wrong magnetic order, or give one to a crystal that really has none."], "caution": "The crystal's structure or ground state is in some doubt; see the notes after the results.", "structure": {"cell": {"a": 9.736, "c": 9.324}, "sites": [["Y", "18f", 0.0433, 0.2555, 0.6446], ["Ru", "3a", 0, 0, 0], ["O", "18f", 0.0328, 0.2241, 0.401], ["O", "18f", 0.0406, 0.1848, 0.889]], "relaxed_in": "r²SCAN", "starting_structure": "a calculated one from the Alexandria database", "slab": {"atoms": 114, "thickness_A": 11.3, "surface_cell": {"a": 6.41, "b": 21.14, "gamma": 94.9}}}, "values": {"surface_energy_J_per_m2": 1.15, "work_function_eV": 5.0, "tensile_surface_stress_averaged_over_directions_N_per_m": 0.4, "outer_atoms_move_out_from_slab_middle_A": {"O": {"least": -0.39, "greatest": 0.3}}, "moment_within_spheres_of_topmost_atoms_μB": {"Ru": 0.7}, "their_moment_within_spheres_in_the_crystal_μB": {"Ru": 1.1}}, "ground_state": {"method": "r²SCAN", "program": "dft", "energy_above_hull_meV_per_atom": 14, "magnetic_order": "ferromagnetic", "kind_of_order_is_decided_in_this_method": false}, "notes_on_the_results": {"notes": ["The remaining notes are on the crystal's structure and ground state.", "The magnetic order is undecided, since the lowest states are too close to rank with confidence.", "A distortion to a lower symmetry strains the crystal by up to 0.7% and shifts atoms by up to 0.04 Å, which is averaged out in the structure that is given.", "Without a U, the gap in r²SCAN of a compound with moments on an open d shell can be several times too narrow.", "The ground state leaves out spin–orbit coupling, which is strong on Ru, and can change or remove the moments, and with them the order and any gap."]}, "run_times": {"this_property": ["The learned potential PET-OMat, first guess at the structure, which DFT may not use (19 atoms): 12 s on 4 vCPUs (Intel Xeon).", "The learned potential PET-OMat, screening and relaxations of candidate slabs, 5 runs: from 7 s (at most 96 atoms) to 5.0 min (at most 96 atoms, 13 faces) on 16 vCPUs (AMD EPYC), summing to 11 min.", "r²SCAN relaxation in a fixed cell, 4 runs (spin-polarised, cell with vacuum): from 3.1 min (38 atoms, 36 k-points, 11 steps) to 11 min (114 atoms, 12 k-points, 11 steps) on 16 vCPUs (AMD EPYC), summing to 27 min.", "r²SCAN single point, 7 runs (spin-polarised): from 89 s (19 atoms, 756 k-points) to 8.1 min (114 atoms, 27 k-points, cell with vacuum) on 16 vCPUs (AMD EPYC), summing to 29 min.", "r²SCAN single point with band energies, 2 runs (spin-polarised, cell with vacuum): 3.0 min (38 atoms, 81 k-points, bands at 20 k-points) and 7.0 min (76 atoms, 36 k-points, bands at 14 k-points) on 16 vCPUs (AMD EPYC).", "Together these used 20 vCPU-hours.", "These runs were for 4 cuts of its faces together."]}}